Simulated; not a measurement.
{"formula": "Sc4Te4Se", "space_group": "C2/m", "property": "surface energy and work function", "of": {"face": "(3 1 -2)", "termination": "Sc, with Sc2Te4Se at 0.12 Å beneath it as cut"}, "method": {"name": "r²SCAN+rVV10 on a slab", "program": "dft", "known_error": "In our r²SCAN tests, work functions were 0.2 eV too low on average and up to 0.7 (37 faces of 16 crystals), and five elements' mean surface energies within 21% of measurement; compounds' are untested."}, "notes": ["The surface stress is rough: in our test on one face of a metal, it went from 0.8 to 1.9 N/m with the mesh and the thickness.", "The cut breaks 7.3 Sc–Te (2.88 to 2.96 Å) and 2.4 Sc–Se (2.74 Å) bonds per nm², for the two new faces together.", "The slab is bare and stoichiometric. A learned potential (PET-OMat) chose its cut and starting positions, from which r²SCAN+rVV10 relaxed it. A reconstruction may have been missed, and no other thickness was tried.", "The values leave out spin–orbit coupling."], "values": {"surface_energy_J_per_m2": 0.53, "work_function_eV": 3.82, "tensile_surface_stress_averaged_over_directions_N_per_m": 1.2, "outer_atoms_move_out_from_slab_middle_A": {"Sc": -0.31}}, "structure": {"cell": {"a": 13.486, "b": 4.03, "c": 9.951, "beta": 120.02}, "sites": [["Sc", "4i", 0.1933, 0, 0.2946], ["Sc", "4i", 0.4088, 0, 0.0919], ["Te", "4i", 0.1946, 0, 0.7972], ["Te", "4i", 0.4024, 0, 0.5967], ["Se", "2a", 0, 0, 0]], "relaxed_in": "r²SCAN+rVV10", "starting_structure": "a calculated one from the Alexandria database", "slab": {"atoms": 36, "thickness_A": 11.5, "surface_cell": {"a": 9.02, "b": 9.06, "gamma": 90.2}}}, "ground_state": {"method": "r²SCAN+rVV10", "program": "dft", "energy_above_hull_meV_per_atom": 33, "magnetic_order": "none"}, "run_times": {"this_property": ["The learned potential PET-OMat, first guess at the structure, which DFT may not use (9 atoms): 8 s on 4 vCPUs (AMD EPYC).", "The learned potential PET-OMat, screening and relaxations of candidate slabs, 3 runs (at most 112 atoms): from 40 s (1 face) to 3.1 min (18 faces) on 16 vCPUs (AMD EPYC), summing to 4.6 min.", "r²SCAN+rVV10 relaxation in a fixed cell, 3 runs (cell with vacuum): from 32 s (36 atoms, 18 k-points, 5 steps) to 80 s (36 atoms, 16 k-points, 4 steps) on 16 vCPUs, summing to 2.5 min.", "r²SCAN+rVV10 single point, 6 runs: from 19 s (9 atoms, 896 k-points) to 1.9 min (36 atoms, 36 k-points, cell with vacuum) on 16 vCPUs, summing to 6.6 min.", "Together these used 3.7 vCPU-hours.", "These runs were for 3 cuts of its faces together."]}}